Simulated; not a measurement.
{"formula": "Cs3VS4", "space_group": "Pnma", "property": "relaxed structure and formation energy", "method": {"name": "r²SCAN+rVV10", "program": "dft", "known_error": "On compounds with a large volume per atom in our tests, it missed measured formation enthalpies by 0.06 eV per atom and volumes by 1.7% on average. Its competing phases and elements may have used one too. Put on one zero, their energies agreed within 0.13 meV per atom in nine of ten, but about one magnetic run in fifty ended in another state."}, "notes": ["A learned potential took the relaxation's first steps, and DFT finished it. No distortion of lower symmetry was looked for, except any that an order of spins or orbitals brings, so the crystal may be unstable against one.", "The hull is built from a list of measured and predicted phases of these elements, in the same method. Most of those were relaxed by a learned potential and then loosely by DFT, which in a few left the potential's cell as it was.", "In our tests the cohesive energies of 22 transition metals missed by 0.4 eV per atom on average, and a compound carries its elements' errors in proportion.", "A label such as Cs1 counts that element's sites, in the structure's order.", "The formation energy is relative to bcc Cs, bcc V and orthorhombic S₈.", "The gap in r²SCAN+rVV10 is typically 20 to 30% too narrow, by our tests."], "structure": {"cell": {"a": 9.702, "b": 11.416, "c": 9.687}, "sites": [["Cs", "4c", 0.1523, 0.25, 0.0913], ["Cs", "8d", 0.0425, 0.5387, 0.2926], ["V", "4c", 0.2231, 0.25, 0.5193], ["S", "4c", 0.0167, 0.25, 0.4362], ["S", "4c", 0.2122, 0.25, 0.7404], ["S", "8d", 0.1716, 0.5943, 0.9537]], "relaxed_in": "r²SCAN+rVV10", "before_relaxation": {"source": "a measured one from the Crystallography Open Database", "space_group": "Pnma", "cell": {"a": 9.71, "b": 11.363, "c": 9.682}, "sites": [["Cs", "4c", 0.1525, 0.25, 0.0895], ["Cs", "8d", 0.0434, 0.5405, 0.2924], ["V", "4c", 0.2228, 0.25, 0.5184], ["S", "4c", 0.0158, 0.25, 0.4339], ["S", "4c", 0.2114, 0.25, 0.7392], ["S", "8d", 0.1714, 0.5929, 0.9531]]}}, "values": {"formation_energy_eV_per_atom": -1.453, "energy_above_hull_meV_per_atom": 0, "cohesive_energy_eV_per_atom": 3.9, "band_gap_eV": 2.11, "gap_is_direct": true, "least_direct_gap_eV": 2.11, "density_g_per_cm3": 3.58, "volume_Å3_per_atom": 33.53, "magnetic_order": "none", "dimensions_of_bonding": 3, "is_polar": false, "nearest_neighbours_Å": {"V–S": 2.14, "Cs–S": 3.43}, "neighbours": {"Cs1": "9 S (5 at 3.45 to 3.64 and 4 at 4.15 to 4.29 Å), 2 Cs at 3.98 Å and 2 V at 4.20 and 4.30 Å", "Cs2": "7 S at 3.43 to 3.61 Å", "V": "4 S (1 at 2.14, 2 at 2.15 and 1 at 2.16 Å) [VS₄ tetrahedron]", "S1": "1 V at 2.16 Å and 6 Cs (1 at 3.55, 3 at 3.59 and 2 at 3.61 Å)", "S2": "1 V at 2.14 Å and 5 Cs (2 at 3.43, 1 at 3.45 and 2 at 3.47 Å)", "S3": "1 V at 2.15 Å and 7 Cs (4 at 3.51 to 3.64 and 3 at 4.15 to 4.40 Å)"}, "shortest_distances_of_other_pairs_Å": {"Cs–V": 3.97}, "lowest_mixture_of_other_formulas": [{"formula": "Cs2VS3", "space_group": "Cmcm", "share_of_atoms": 0.75, "formation_energy_eV_per_atom": -1.413, "structure_is_from": "Alexandria"}, {"formula": "Cs2S2", "space_group": "Pbam", "share_of_atoms": 0.25, "formation_energy_eV_per_atom": -1.16, "structure_is_by_analogy": true}], "energy_above_that_mixture_meV_per_atom": -103}, "measured": ["Measured at 153 K: a = 9.710 Å, b = 11.363 Å and c = 9.682 Å (Zeitschrift für Kristallographie - New Crystal Structures 216, 489, 2001; COD 8101141). The relaxed volume is 0.4% larger. In the measured cell, the relaxed fractional coordinates put every atom within 0.03 Å of its measured place.", "Measured: volume 33.38 Å³/atom (153 K, diffraction)."], "notes_on_the_results": {"notes": ["The Cs₂S₂ in the mixture lies 13 meV per atom below a measured form, which is in space group Immm (COD 1529661).", "Learned potentials relaxed some other structures of this formula and put them higher, and DFT didn't calculate them. The nearest is in space group I-43m, and is estimated to lie about 75 meV per atom higher.", "The relaxed crystal is itself among the listed phases, one from the Materials Project, and the Materials Project or the COD lists a sample in its space group.", "No moments survive from a start with parallel spins.", "The band gap is direct, at Γ. The valence bands are as high at the zone-boundary point k = (0, 0, 0.5), to within 0.01 eV. Here k is in the reciprocal axes of the conventional cell."]}, "run_times": {"relaxation_and_ground_state": ["The learned potential PET-OMat, first guess at the structure, which DFT may not use (32 atoms): 10 s on 4 vCPUs (AMD EPYC).", "r²SCAN+rVV10 single point, 2 runs (32 atoms): 12 s (8 k-points, spin-polarised) and 19 s (36 k-points) on 16 vCPUs (AMD EPYC).", "r²SCAN+rVV10 relaxation (32 atoms, 8 k-points, 5 steps): 18 s on 16 vCPUs (AMD EPYC).", "r²SCAN+rVV10 single point with band energies, 2 runs (32 atoms, 8 k-points): 23 s (bands at 15 k-points) and 32 s (bands at 47 k-points) on 16 vCPUs (AMD EPYC).", "Together these used 28 vCPU-minutes."]}}